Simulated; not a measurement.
{"formula": "Li2BeBr4", "space_group": "I-42m", "property": "electric field gradients and quadrupole couplings", "method": {"name": "r²SCAN+rVV10", "program": "dft", "known_error": "In our tests on 74 crystals, 83 quadrupole couplings of various elements lay typically 10% from the measured ones, and within 25% four times in five, though small ones can be far off."}, "notes": ["The gradients are for atoms at rest. Vzz is the tensor's principal value of largest size. A coupling is the size of eQVzz/h, for the isotope's tabulated quadrupole moment Q (Stone, IAEA, INDC(NDS)-0833, 2021).", "The remaining notes are on the crystal's structure and ground state.", "The gap of a halide in r²SCAN+rVV10 is typically 25 to 35% too narrow, by our tests."], "values": {"sites": {"Li": {"Vzz_1e21_V_per_m2": 0.008, "asymmetry": 0.0, "isotope": "7Li", "quadrupole_coupling_size_MHz": 0.0074, "highest_NQR_line_MHz": 0.0037}, "Be": {"Vzz_1e21_V_per_m2": 0.024, "asymmetry": 0.0, "isotope": "9Be", "quadrupole_coupling_size_MHz": 0.03, "highest_NQR_line_MHz": 0.015}, "Br": {"Vzz_1e21_V_per_m2": 18.1, "asymmetry": 0.49, "Vzz_axis": "towards a neighbouring Be", "isotope": "79Br", "quadrupole_coupling_size_MHz": 135, "highest_NQR_line_MHz": 70.4}}}, "structure": {"cell": {"a": 5.86, "c": 10.327}, "sites": [["Li", "4d", 0, 0.5, 0.25], ["Be", "2a", 0, 0, 0], ["Br", "8i", 0.2225, 0.2225, 0.1151]], "relaxed_in": "r²SCAN+rVV10", "starting_structure": "a calculated one from the Alexandria database"}, "ground_state": {"method": "r²SCAN+rVV10", "program": "dft", "energy_above_hull_meV_per_atom": 17, "magnetic_order": "none"}, "notes_on_the_results": {"notes": ["By Löwdin's projections, Br's p orbital along the axis of Vzz holds 1.67 electrons, and the two across it 1.90 each on average. These counts move charge from anions to cations, so they compare only between sites with like neighbours, and to about 0.03 electron. In our tests such counts followed large changes of a gradient, but not always those of about 10%.", "The remaining notes are on the crystal's structure and ground state.", "The crystal lies 17 meV per atom above another structure of this formula, one built by analogy in space group Pnma."]}, "run_times": {"this_property": ["r²SCAN+rVV10 single point with electric field gradients (7 atoms, 245 k-points): 14 s on 4 vCPUs (Intel Xeon).", "r²SCAN+rVV10 single point (7 atoms, 245 k-points): 16 s on 4 vCPUs (Intel Xeon).", "Together these used 2.0 vCPU-minutes."]}}